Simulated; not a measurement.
{"formula": "HfCoB3", "space_group": "Cmcm", "property": "plasma frequency and Fermi velocity", "method": {"name": "r²SCAN", "program": "The DFT code and BoltzTraP2 26.3.1", "known_error": "In our tests on 28 metals, its plasma frequencies missed the measured ones by 13% in the median and were mostly too high, most of all in the magnets Fe and FeSn, at 1.7 and 2.6 times the measured."}, "notes": ["BoltzTraP2 interpolated the bands from 6848 irreducible k-points. The sums over the Fermi surface are at 300 K, without spin–orbit coupling. The plasma frequency is Drude's, unscreened. All electrons are taken to have one mean free path λ, which isn't calculated. Correlations that make electrons heavier are left out.", "The remaining notes are on the crystal's structure and ground state.", "r²SCAN puts the magnetic metals Cr, Fe and Co too low in energy beside many of their compounds, so one that has been made can seem unstable, most of all where that element is among its competing phases."], "structure": {"cell": {"a": 3.299, "b": 17.771, "c": 3.098}, "sites": [["Hf", "4c", 0, 0.0778, 0.25], ["Co", "4c", 0, 0.7939, 0.25], ["B", "4c", 0, 0.3683, 0.25], ["B", "4c", 0, 0.4745, 0.25], ["B", "4c", 0, 0.6826, 0.25]], "relaxed_in": "r²SCAN", "starting_structure": "a calculated one from the Alexandria database"}, "values": {"plasma_frequency_eV": 2.52, "rms_fermi_velocity_1e5_m_per_s": 3.94, "resistivity_times_mean_free_path_1e-16_ohm_m2": 32.6, "lowest_plasma_frequency_eV": 2.31, "highest_plasma_frequency_eV": 2.76, "resistivity_times_mean_free_path_along_best_axis_1e-16_ohm_m2": 26.2, "resistivity_times_mean_free_path_along_worst_axis_1e-16_ohm_m2": 40.4}, "ground_state": {"method": "r²SCAN", "program": "dft", "energy_above_hull_meV_per_atom": 94, "magnetic_order": "none"}, "notes_on_the_results": {"notes": ["The plasma frequency is 2.76 eV along c, 2.46 along a and 2.31 along b, with a root mean square of 2.52. On their own k-mesh, these sums have 0.14 states per eV and atom at the Fermi level.", "The resistivity times λ is 26.2 × 10⁻¹⁶ Ω m² along c, 34.4 along a and 40.4 along b, with a harmonic mean of 32.6."]}, "run_times": {"this_property": ["r²SCAN single point with band energies (10 atoms, 528 k-points, bands at 152 k-points): 17 s on 4 vCPUs (AMD EPYC).", "r²SCAN single point with band energies, 12 runs (10 atoms, 528 k-points): from 6 s (bands at 398 k-points) to 19 s (bands at 1,243 k-points) on 16 vCPUs, summing to 2.3 min.", "BoltzTraP2, band interpolation and Boltzmann transport, 4 runs (10 atoms, 4 bands): from 5 s (152 irreducible k-points) to 52 s (2,486 irreducible k-points) on 4 vCPUs (AMD EPYC), summing to 71 s.", "BoltzTraP2, band interpolation and Boltzmann transport (10 atoms, 4 bands, 6,848 irreducible k-points): 3.3 min on 32 vCPUs (AMD EPYC).", "Together these used 2.5 vCPU-hours."]}}